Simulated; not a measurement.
{"series": "A radical breaks one of a surface atom's bonds (the etchant: H; the surface: Si(100)-(2×1), with one H on each dimer atom; the site: 1; the bond: to *Si (a back bond); the atom's end groups: H; the atom's bonds to the solid: 3; the atom that the radical attacks: the reacting one)", "what_changes": "the reacting element", "about": "These values are gathered from the members' own records, and the series may have further members that aren't given here. A pair of members is compared in the methods that have both. The methods disagree on it if two put it in opposite orders, each by more than any stated margin, and it's otherwise too close to tell if one is within that margin. Signs are counted likewise. A percentage is null where the mean size is within the margin. Agreement between methods doesn't show that they're right.", "quantities": [{"quantity": "the reaction energy, in eV", "methods_and_checks": [{"for": ["C"], "about": "Plane-wave PAW DFT on slabs in VASP 6.6.1, with no zero-point terms. A learned potential proposed the structures, r²SCAN+rVV10 converged them, and any other method is a single point on those. For five abstractions of H from silanes and germane by H or Br atoms in the gas, whose measured activation energies are 0.03 to 0.22 eV, r²SCAN+rVV10 and HSE06-D3(BJ) gave no barrier, and CCSD(T) on r²SCAN+rVV10's paths was 67% too low, so all missed our mark. The highest step of one atom's removal didn't predict the measured activation energies of eight whole etches of Si and SiO₂, and missed our mark. Three of those, all by halogens or their atoms, had a stage for which no path to a stable product was found, and the other five were off by 0.8 eV on average (about 80%). These checks, and any counts of repeated searches, are from calculations in our DFT code, another code. The quickest 26 of 28 steps that were searched afresh in both codes had the same sort of outcome, though in one a search found only a part of the path. Their r²SCAN+rVV10 barriers and other energies differed by a mean 0.018 eV (under 2%), and by at most 0.05 eV but for two reaction energies (0.13 and 0.28 eV), whose searches probably found different products. The other 2 weren't compared. RPBE has no dispersion term, so can put a state that dispersion binds, as it does a large adsorbed molecule, far too high. The methods' agreement is therefore also counted without it."}, {"for": ["Sn"], "about": "Plane-wave PAW DFT on slabs in VASP 6.6.1, with no zero-point terms. A learned potential proposed the structures, r²SCAN+rVV10 converged them, and any other method is a single point on those. For five abstractions of H from silanes and germane by H or Br atoms in the gas, whose measured activation energies are 0.03 to 0.22 eV, r²SCAN+rVV10 and HSE06-D3(BJ) gave no barrier, and CCSD(T) on r²SCAN+rVV10's paths was 67% too low, so all missed our mark. The highest step of one atom's removal didn't predict the measured activation energies of eight whole etches of Si and SiO₂, and missed our mark. Three of those, all by halogens or their atoms, had a stage for which no path to a stable product was found, and the other five were off by 0.8 eV on average (about 80%). These checks, and any counts of repeated searches, are from calculations in our DFT code, another code. The quickest 26 of 28 steps that were searched afresh in both codes had the same sort of outcome, though in one a search found only a part of the path. Their r²SCAN+rVV10 barriers and other energies differed by a mean 0.018 eV (under 2%), and by at most 0.05 eV but for two reaction energies (0.13 and 0.28 eV), whose searches probably found different products. The other 2 weren't compared. RPBE has no dispersion term, so can put a state that dispersion binds, as it does a large adsorbed molecule, far too high. The methods' agreement is therefore also counted without it. A value “on a cluster” is a hybrid's on the slab, corrected to the named method on a cluster that is cut from it, and so isn't independent of that hybrid's."}], "members": [{"member": "C", "note": "Its own record lists a doubt. A search for the etchant's first reaction there has a record of its own.", "r²SCAN+rVV10": -1.61, "HSE06-D3(BJ)": -1.62, "rev-vdW-DF2": -1.58, "RPBE": -1.4}, {"member": "Sn", "note": "Its own record lists a doubt. A search for the etchant's first reaction there has a record of its own.", "r²SCAN+rVV10": -0.83, "HSE06-D3(BJ)": -0.74, "rev-vdW-DF2": -0.95, "RPBE": -0.76, "ωB97M-V on a cluster": -0.72}], "agreement": {"margin": 0.03, "all methods but RPBE and ωB97M-V on a cluster": {"on_each_member's_sign": {"agree": 2, "disagree": 0}, "on_each_pair's_order": {"agree": 1, "disagree": 0}}, "all methods": {"on_each_member's_sign": {"agree": 2, "disagree": 0}, "on_each_pair's_order": {"agree": 1, "disagree": 0}}, "HSE06-D3(BJ) against r²SCAN+rVV10": {"on_each_member's_sign": {"agree": 2, "disagree": 0}, "on_each_pair's_order": {"agree": 1, "disagree": 0}, "mean_difference": 0.04, "mean_absolute_difference_as_percent_of_the_mean_size": 4.1, "mean_absolute_difference_in_changes_between_members_as_percent_of_their_mean_size": 12.8}, "rev-vdW-DF2 against r²SCAN+rVV10": {"on_each_member's_sign": {"agree": 2, "disagree": 0}, "on_each_pair's_order": {"agree": 1, "disagree": 0}, "mean_difference": -0.045, "mean_absolute_difference_as_percent_of_the_mean_size": 6.1, "mean_absolute_difference_in_changes_between_members_as_percent_of_their_mean_size": 19.2}, "RPBE against r²SCAN+rVV10": {"on_each_member's_sign": {"agree": 2, "disagree": 0}, "on_each_pair's_order": {"agree": 1, "disagree": 0}, "mean_difference": 0.14, "mean_absolute_difference_as_percent_of_the_mean_size": 11.5, "mean_absolute_difference_in_changes_between_members_as_percent_of_their_mean_size": 17.9}}}]}